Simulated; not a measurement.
{"formula": "Sn(SeO3)2", "space_group": "P2_1/c", "property": "point defect", "of": {"defect": "C on O's site", "site": ["O", "4e", 0.0827, 0.0646, 0.7433]}, "method": {"name": "r²SCAN supercell at one k-point, searched from several starting structures in PBEsol, corrected for its size, and set against HSE06's band edges", "program": "VASP 6.6.1, with our DFT code for the band edges and the permittivity, and pydefect 0.10.1 for the correction", "known_error": "Twenty-four acceptors' levels were 0.26 eV from measured ones on average, and mostly too deep; formation energies were 0.5 eV off for Schottky and Frenkel pairs, nearly all in halides, and a like calculation of neutral oxygen vacancies was 0.8 eV off."}, "notes": ["The remaining notes are on the crystal's structure and ground state.", "The gap in r²SCAN is typically 20 to 30% too narrow, by our tests."], "caution": "Some of these results are doubtful; see the notes after them.", "values": {"stable_charges": null, "transition_levels": null, "formation_energy_with_fermi_level_at_valence_band_top_eV": null, "formation_energy_with_fermi_level_in_mid_gap_eV": null}, "structure": {"cell": {"a": 4.811, "b": 8.594, "c": 7.036, "beta": 111.43}, "sites": [["Sn", "2a", 0, 0, 0], ["Se", "4e", 0.3616, 0.1509, 0.6883], ["O", "4e", 0.0827, 0.0646, 0.7433], ["O", "4e", 0.2782, 0.1567, 0.1984], ["O", "4e", 0.3493, 0.6538, 0.5794]], "relaxed_in": "r²SCAN", "starting_structure": "a calculated one from the Materials Project"}, "ground_state": {"method": "r²SCAN", "program": "our DFT code", "energy_above_hull_meV_per_atom": 0, "magnetic_order": "none"}, "notes_on_the_results": {"notes": ["Charges from +4 to −2 were calculated, in a supercell of 54 atoms whose images lie 9.6 Å apart. There, at one mean-value k-point, away from Γ, VASP relaxed 24 defect structures with PBEsol, and then, with r²SCAN, the best at each charge that the defect held. A relaxation stops, often at its first step in the second functional, once it is predicted to gain under 4 meV more in the first or 8 meV in the second, and that gain is counted. One that runs out of steps may have up to 50 meV left. The size correction (after Kumagai and Oba) uses a static permittivity of 5.3 to 12.5 by axis. Of three sites it is on the one that is lowest at a charge of −2, by 0.21 and 0.56 eV in PBEsol. Its other charges were started only there, and on another site its levels may differ.", "The band edges are HSE06's, by our DFT code, 5.0 eV apart. Aligned by the mean electrostatic potential, HSE06's valence-band top lies 0.61 eV below r²SCAN's, and its conduction-band bottom 0.33 eV above r²SCAN's, whose gap is 4.01 eV with the supercell's settings. These values leave out spin–orbit coupling, which hardly changes the ground state's gap. Unless it is said below, a deep level stays put while those edges move, so its depth changes by that edge's shift.", "The defect's levels aren't settled, since at a charge of +4 and +2 the whole cell rearranged. Started from the same rearrangement, the perfect supercell gains nothing that matters in PBEsol, so the rearrangement is the defect's own, and reaches too far for this cell.", "The study goes on without counting those runs of the defect, so none of the numbers below is settled. That leaves no calculated state at a charge of +4, though one there may be stable. It may lie far lower, so any formation energy below may be far too high, and any charge beyond those that were calculated is a guess. As the Fermi level rises through the gap, the defect's charge goes from +1 to −1, then −2. (+1/−1) isn't settled: at a charge of 0, a further electron may well be held like the one before it, but this method can't show by how much. Whatever that state's energy, the charges +1 and −1 cross 3.00 eV above the valence-band top and 1.96 eV below the conduction-band bottom, so the donor level is at least that deep. The charge of −1 may not be stable at all, since the state at a charge of 0 may lie lower. (−1/−2) lies 4.55 eV above the valence-band top and 0.40 eV below the conduction-band bottom.", "At a charge of −2, it has 2 O at 1.30 Å and 1 Se at 1.83 Å, where O had 1 Se at 1.70 Å and 1 Sn at 2.06 Å (of which 1 Sn is now 3.22 Å away), and lies 2.2 Å off the site, and one Se atom has moved 1.1 Å off its site. At a charge of −1, with one unpaired electron and 43% of the atoms' spin on one Sn, it has 2 O at 1.23 to 1.29 Å, where O had 1 Se at 1.70 Å and 1 Sn at 2.06 Å (of which 1 Sn is now 3.43 Å away and 1 Se is now 1.93 Å away), and lies 2.2 Å off the site, and one Se atom has moved 1.2 Å towards the defect's site. At a charge of +1, with one unpaired electron and 74% of the atoms' spin on one Se, it has 2 O at 1.26 Å, where O had 1 Se at 1.70 Å and 1 Sn at 2.06 Å (of which 1 Sn is now 3.65 Å away and 1 Se is now 1.93 Å away), and lies 2.1 Å off the site, and one Se atom has moved 1.2 Å towards the defect's site.", "Formation energy, not settled: 3.51 eV with the Fermi level in mid-gap (1.03 eV at the valence-band top and 1.67 eV at the conduction-band bottom), under the conditions of growth that favour the defect most, with chemical potentials, counted from the elements at 0 K, of −1.78 eV for C and −1.15 eV for O, in equilibrium with elemental Se, solid SnO₂ from the Materials Project and solid CO₂ from the Materials Project.", "At a charge of −2 the defect can capture a hole from the valence-band top, which frees 4.55 eV. Its luminescence isn't settled, since its levels aren't, so these numbers are only for information. The atoms then move, by 12.5 amu^½ Å in mass-weighted distance, and give 1.50 eV to phonons, so the emission peaks at 3.04 eV. Of that relaxation, 0.34 eV is the correction for the cell's size, mostly for the ions' polarisation beyond it. The motion and its forces are only those within the cell. By the forces that set off that motion, the phonons' mean energy is 43 meV, and so the Huang–Rhys factor is 35. That makes the band 0.60 eV wide at half its height in the cold, and 0.72 eV at 300 K. The two states' parabolas cross 1.5 eV up, which is the classical barrier to capture without light. Any error in HSE06's gap passes into these energies.", "At a charge of +4, +3 and +2 at least one starting structure didn't settle, or rearranged the whole cell, and is left out.", "These further numbers aren't settled. States at a charge of +4 and +2 aren't counted, since the whole cell rearranged. If they are counted, then by r²SCAN's own states, at +4, +3, +2, +1, 0, −1 and −2, (+4/+1) lies 1.30 eV above the valence-band top, (+1/0) lies 0.12 eV inside the conduction band and the uncounted state at a charge of +2 misses being stable by 1.85 eV.", "At a charge of −2, −1 and +1 it has moved so far that it is really an interstitial beside a vacancy. Only the nearest neighbours are listed, so longer bonds may be left out.", "Another form of this crystal is 3 meV per atom lower, so this one may be unstable to a distortion that this supercell can't hold."]}, "run_times": {"this_property": ["Our DFT code, r²SCAN single point (18 atoms, 40 k-points): 13 s on 4 vCPUs (AMD EPYC).", "Our DFT code, HSE06 single point with band energies (18 atoms, 24 k-points, bands at 2 k-points): 61 s on 16 vCPUs (AMD EPYC).", "Our DFT code, r²SCAN single point with band energies (18 atoms, 72 k-points, bands at 4 k-points): 25 s on 4 vCPUs (AMD EPYC).", "Our DFT code, r²SCAN DFPT Γ-point phonons, permittivity and Born charges with their ground state (18 atoms, 40 k-points, further k-points of its own for the field's response): 45 s on 16 vCPUs (AMD EPYC).", "pydefect, finite-size charge corrections, 30 runs: 2 to 3 s each on 4 vCPUs (Intel Xeon), summing to 61 s.", "Its runs, timed or not, include those on the perfect crystal, and any on an element, but not those behind its hull of competing phases."]}}